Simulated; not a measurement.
{"formula": "Ba3In2P4", "space_group": "C2/c", "property": "phonon spectrum", "method": {"name": "harmonic phonons by finite displacements in r²SCAN+rVV10", "program": "The DFT code for the forces and phonopy 4.13 for the interpolation, with our own scripts for the force constants and sums", "known_error": "In our tests of r²SCAN on insulators without moments, the highest optical frequency at Γ, without any longitudinal shift, was typically 1.3% from the measured one (91 crystals) and the entropy at 298 K 1.2% (62), with nine in ten within about 6 and 4%, but one soft polar mode was 30% too low."}, "notes": ["The force constants are from frozen waves at 6 distinct wavevectors, on a superlattice that is at least 14 Å across.", "The LO–TO splitting is from Born charges and ε∞ found by perturbation theory with r²SCAN.", "The optical frequencies at Γ are without the shift of the longitudinal modes.", "The sums over the modes are given whether or not the crystal survives to each temperature, and leave out anharmonicity and thermal expansion.", "An instability between the calculated wavevectors could be missed, as could a weak one to a uniform strain.", "The Debye temperature is that of a Debye spectrum with the same mean frequency, and can lie far from the usual one, which rests on the sound waves.", "The dispersion's lines are in the reciprocal axes of the conventional cell, and run from Γ up to the wave that doubles the primitive cell. A point with * is interpolated, which is least sure for the lowest branches, and can make a real mode imaginary. At ζ = 0 the longitudinal modes have their shift for that direction.", "Wavevectors q are in the reciprocal axes of the conventional cell.", "The remaining notes are on the crystal's structure and ground state.", "The gap in r²SCAN+rVV10 is typically 20 to 30% too narrow, by our tests."], "caution": "The crystal's structure or ground state is in some doubt; see the notes after the results.", "structure": {"cell": {"a": 14.012, "b": 10.871, "c": 7.07, "beta": 90.14}, "sites": [["Ba", "4e", 0, 0.0989, 0.25], ["Ba", "8f", 0.1225, 0.3705, 0.5438], ["In", "8f", 0.2037, 0.1224, 0.9158], ["P", "8f", 0.1162, 0.3253, 0.027], ["P", "8f", 0.1581, 0.0854, 0.568]], "relaxed_in": "r²SCAN+rVV10", "starting_structure": "a calculated one from the Materials Project"}, "values": {"has_imaginary_modes": false, "highest_frequency_cm-1": 331, "optical_frequencies_at_gamma_cm-1": [44, 52, 54, 59, 61, 67, 71, 72, 76, 76, 76, 78, 82, 84, 89, 89, 95, 97, 101, 102, 112, 113, 119, 123, 123, 131, 132, 143, 151, 153, 164, 192, 196, 197, 200, 226, 232, 234, 238, 246, 254, 258, 262, 266, 280, 281, 283, 301, 306, 320, 322], "highest_longitudinal_frequency_at_gamma_cm-1": 331, "frequencies_at_zone_boundary_cm-1": {"q = (1/2, 1/2, 0)": [36, 38, 42, 46, 46, 55, 62, 67, 70, 71, 73, 74, 76, 79, 83, 84, 86, 88, 90, 93, 95, 97, 103, 104, 109, 115, 121, 126, 131, 133, 146, 146, 158, 160, 192, 196, 201, 202, 234, 235, 241, 242, 255, 259, 262, 265, 275, 281, 284, 292, 302, 307, 323, 327], "q = (1, 0, 0)": [38, 41, 42, 45, 54, 55, 60, 61, 62, 64, 71, 73, 77, 81, 82, 84, 87, 90, 91, 93, 95, 100, 102, 109, 113, 113, 121, 125, 130, 134, 145, 148, 156, 158, 193, 195, 201, 206, 226, 234, 237, 250, 253, 254, 263, 269, 275, 281, 286, 290, 302, 307, 318, 325], "q = (1/2, 1/2, 1/2)": [38, 42, 45, 48, 53, 54, 57, 64, 67, 70, 72, 75, 77, 78, 81, 81, 85, 87, 92, 96, 100, 106, 106, 108, 110, 111, 115, 123, 131, 139, 156, 157, 164, 168, 195, 196, 200, 207, 233, 236, 239, 245, 254, 260, 265, 266, 267, 273, 275, 281, 313, 316, 320, 322], "q = (1, 0, 1/2)": [40, 40, 51, 51, 57, 57, 62, 62, 66, 66, 70, 70, 72, 72, 81, 81, 84, 84, 91, 91, 104, 104, 108, 108, 111, 111, 128, 128, 132, 132, 156, 156, 164, 164, 197, 197, 206, 206, 238, 238, 241, 241, 258, 258, 264, 264, 272, 272, 278, 278, 315, 315, 318, 318], "q = (0, 0, 1/2)": [40, 40, 42, 42, 47, 47, 59, 59, 64, 64, 70, 70, 80, 80, 83, 83, 87, 87, 91, 91, 99, 99, 103, 103, 113, 113, 128, 128, 139, 139, 156, 156, 171, 171, 193, 193, 204, 204, 232, 232, 241, 241, 253, 253, 263, 263, 268, 268, 278, 278, 312, 312, 322, 322]}, "dispersion_cm-1": {"(ζ, 0, 0)": {"ζ = 0": [0, 0, 0, 44, 52, 53, 59, 61, 67, 71, 72, 76, 76, 77, 78, 82, 83, 89, 89, 95, 97, 101, 102, 112, 119, 120, 123, 125, 131, 132, 143, 151, 153, 164, 196, 197, 200, 207, 227, 232, 235, 238, 254, 258, 262, 266, 280, 281, 283, 294, 304, 306, 320, 322], "ζ = 1/2*": [24, 26, 43, 49, 50, 53, 58, 60, 63, 68, 69, 71, 73, 82, 82, 84, 85, 87, 91, 94, 97, 100, 103, 113, 117, 118, 119, 123, 133, 134, 145, 147, 155, 162, 195, 195, 200, 206, 226, 234, 237, 242, 253, 259, 264, 264, 279, 281, 284, 293, 303, 307, 319, 323], "ζ = 1": [38, 41, 42, 45, 54, 55, 60, 61, 62, 64, 71, 73, 77, 81, 82, 84, 87, 90, 91, 93, 95, 100, 102, 109, 113, 113, 121, 125, 130, 134, 145, 148, 156, 158, 193, 195, 201, 206, 226, 234, 237, 250, 253, 254, 263, 269, 275, 281, 286, 290, 302, 307, 318, 325]}, "(0, ζ, 0)": {"ζ = 0": [0, 0, 0, 44, 52, 54, 59, 61, 67, 71, 72, 76, 76, 76, 78, 82, 84, 89, 89, 95, 97, 101, 102, 112, 113, 123, 123, 126, 131, 132, 143, 151, 153, 164, 192, 197, 199, 200, 232, 234, 238, 246, 252, 258, 262, 266, 271, 280, 283, 292, 301, 306, 322, 331], "ζ = 1/2*": [29, 34, 43, 44, 56, 57, 62, 65, 65, 69, 70, 77, 78, 80, 81, 85, 87, 88, 89, 92, 96, 101, 102, 104, 108, 115, 122, 127, 129, 131, 144, 149, 156, 161, 190, 198, 200, 204, 233, 235, 238, 247, 254, 261, 262, 265, 274, 282, 283, 292, 302, 307, 321, 329], "ζ = 1": [38, 41, 42, 45, 54, 55, 60, 61, 62, 64, 71, 73, 77, 81, 82, 84, 87, 90, 91, 93, 95, 100, 102, 109, 113, 113, 121, 125, 130, 134, 145, 148, 156, 158, 193, 195, 201, 206, 226, 234, 237, 250, 253, 254, 263, 269, 275, 281, 286, 290, 302, 307, 318, 325]}, "(0, 0, ζ)": {"ζ = 0": [0, 0, 0, 44, 53, 58, 59, 61, 68, 71, 72, 76, 76, 76, 78, 82, 83, 89, 89, 97, 98, 101, 102, 112, 113, 119, 123, 124, 131, 132, 143, 151, 164, 173, 196, 197, 198, 200, 227, 232, 238, 240, 254, 254, 258, 262, 270, 280, 281, 283, 306, 320, 321, 322], "ζ = 1/4*": [24, 24, 37, 48, 51, 54, 56, 60, 65, 66, 69, 74, 74, 79, 79, 83, 84, 87, 92, 92, 99, 99, 104, 111, 112, 118, 126, 127, 132, 136, 150, 154, 167, 173, 194, 194, 201, 202, 226, 237, 239, 240, 253, 254, 260, 261, 268, 276, 279, 281, 309, 316, 321, 323], "ζ = 1/2": [40, 40, 42, 42, 47, 47, 59, 59, 64, 64, 70, 70, 80, 80, 83, 83, 87, 87, 91, 91, 99, 99, 103, 103, 113, 113, 128, 128, 139, 139, 156, 156, 171, 171, 193, 193, 204, 204, 232, 232, 241, 241, 253, 253, 263, 263, 268, 268, 278, 278, 312, 312, 322, 322]}}, "density_of_states": {"bin_width_cm-1": 20, "percent_of_modes": [0, 3, 10, 14, 13, 10, 7, 4, 3, 4, 3, 5, 6, 8, 3, 4, 3]}, "mean_frequency_cm-1": 153, "mean_frequency_by_element_cm-1": {"Ba": 80, "In": 119, "P": 226}, "debye_temperature_of_the_mean_frequency_K": 294, "widest_gap_cm-1": 17, "branch_groups": [{"branches": 34, "range_cm-1": [0, 173], "kinetic_energy_percent": {"Ba": 52, "In": 30, "P": 18}}, {"branches": 4, "range_cm-1": [190, 216], "kinetic_energy_percent": {"P": 91}}, {"branches": 12, "range_cm-1": [226, 294], "kinetic_energy_percent": {"P": 89, "In": 10}}, {"branches": 4, "range_cm-1": [301, 331], "kinetic_energy_percent": {"P": 92}}], "zero_point_energy_meV_per_atom": 28.5, "vibrational_free_energy_meV_per_atom": {"50 K": 28, "100 K": 22, "200 K": -1, "298 K": -35, "600 K": -183, "1000 K": -438}, "vibrational_entropy_J_per_K_mol_atoms": {"50 K": 5.9, "100 K": 15.0, "200 K": 28.7, "298 K": 37.8, "600 K": 54.7, "1000 K": 67.4}, "isochoric_heat_capacity_J_per_K_mol_atoms": {"50 K": 9.6, "100 K": 16.8, "200 K": 22.0, "298 K": 23.5, "600 K": 24.6, "1000 K": 24.8}, "isochoric_specific_heat_at_298_K_J_per_g_K": 0.277, "mean_on_site_force_constant_N_per_m": {"Ba": 61, "In": 124, "P": 102}, "rms_displacement_along_one_axis_at_298_K_Å": {"Ba": 0.117, "In": 0.098, "P": 0.103}, "rms_displacement_along_one_axis_at_0_K_Å": {"Ba": 0.043, "In": 0.04, "P": 0.054}, "rms_displacement_by_axis_at_298_K_Å": {"Ba": {"a": 0.109, "b": 0.105, "c": 0.135}, "In": {"a": 0.099, "b": 0.091, "c": 0.104}, "P": {"a": 0.101, "b": 0.093, "c": 0.114}}}, "ground_state": {"method": "r²SCAN+rVV10", "program": "dft", "energy_above_hull_meV_per_atom": 0, "magnetic_order": "none"}, "notes_on_the_results": {"notes": ["The zone's boundary is listed only where a wave doubles the cell. The softest mode there has 48% of its kinetic energy on Ba, 37% on In and 16% on P, and moves the atoms mostly along c.", "The remaining notes are on the crystal's structure and ground state.", "Learned potentials relaxed some other structures of this formula and put them higher, and DFT didn't calculate them, so one may still be lower."]}, "run_times": {"this_property": ["r²SCAN+rVV10 single point, 125 runs: from 16 s (18 atoms, 64 k-points) to 2.2 min (36 atoms, 32 k-points) on 16 vCPUs, summing to 83 min.", "r²SCAN DFPT permittivity and Born charges with their ground state (18 atoms, 48 k-points, further k-points of its own for the field's response): 3.0 min on 16 vCPUs (AMD EPYC).", "phonopy, phonon spectrum and thermal properties from given force constants (18 atoms): 3 s on 4 vCPUs (AMD EPYC).", "phonopy, phonon density of states from given force constants (18 atoms): 2 s on 4 vCPUs (AMD EPYC).", "phonopy, phonon dispersion from given force constants (18 atoms): 2 s on 4 vCPUs (AMD EPYC).", "Together these used 23 vCPU-hours."]}}